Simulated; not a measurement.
{"formula": "Sc6Sb5Se", "space_group": "C2/m", "property": "Mössbauer parameters", "of": {"nucleus": "121Sb"}, "method": {"name": "r²SCAN", "program": "dft", "known_error": "In our tests its isomer shifts missed 16 measured ones by 0.5 mm/s on average, and its quadrupole couplings missed 83 measured ones of various elements, three of them Sb's, by 10% in the median."}, "notes": ["The parameters are for atoms at rest. Velocities are for the γ ray of 37.13 keV. The coupling is eQVzz, for the ground level's tabulated quadrupole moment Q of −543 mb (Stone, IAEA, INDC(NDS)-0833, 2021). A site's number counts its element's sites in the structure's order.", "The isomer shift is against InSb, from the density at the nucleus by a straight line that is fitted to the measured shifts of 16 sites. In our tests that line put InSb itself at +0.47 mm/s, and not at zero. How well it ranks similar crystals hasn't been tested.", "Spin–orbit coupling is left out, which can move the gradients at and beside Sb. In our tests it moved some heavy elements' by next to nothing, and Bi's in Bi₂Se₃ by over half."], "caution": "Some of these results are doubtful; see the notes after them.", "structure": {"cell": {"a": 7.132, "b": 12.329, "c": 7.123, "beta": 109.55}, "sites": [["Sc", "4i", 0.2562, 0, 0.7501], ["Sc", "8j", 0.2451, 0.3364, 0.7453], ["Sb", "2a", 0, 0, 0], ["Sb", "4g", 0, 0.3306, 0], ["Sb", "4h", 0, 0.166, 0.5], ["Se", "2d", 0, 0.5, 0.5]], "relaxed_in": "r²SCAN", "starting_structure": "a calculated one from the Alexandria database"}, "values": {"sites": {"Sb1": {"isomer_shift_mm_per_s": 1.38, "quadrupole_coupling_mm_per_s": -0.45, "Vzz_1e21_V_per_m2": 1.03, "asymmetry": 0.29, "Vzz_axis": "towards a neighbouring Sc"}, "Sb2": {"isomer_shift_mm_per_s": 1.38, "quadrupole_coupling_mm_per_s": 0.09, "Vzz_1e21_V_per_m2": -0.21, "asymmetry": 0.28, "Vzz_axis": "towards a neighbouring Sc"}, "Sb3": {"isomer_shift_mm_per_s": 1.42, "quadrupole_coupling_mm_per_s": 0.08, "Vzz_1e21_V_per_m2": -0.18, "asymmetry": 0.15, "Vzz_axis": "along a"}}, "mean_isomer_shift_mm_per_s": 1.39}, "ground_state": {"method": "r²SCAN", "program": "dft", "energy_above_hull_meV_per_atom": 3, "magnetic_order": "none"}, "notes_on_the_results": {"notes": ["At Sb2, a coarser mesh of k-points changes the quadrupole coupling by 0.02 mm/s.", "At Sb3, a coarser mesh of k-points changes the quadrupole coupling by 0.01 mm/s.", "By Löwdin's projections, Sb1's valence shell holds 1.60 s and 4.09 p electrons, of which the p orbital along the axis of Vzz holds 1.36 electrons, and the two across it 1.37 each on average; Sb2's valence shell holds 1.60 s and 4.09 p electrons, of which the p orbital along the axis of Vzz holds 1.36 electrons, and the two across it 1.36 each on average; Sb3's valence shell holds 1.60 s and 4.11 p electrons, of which the p orbital along the axis of Vzz holds 1.38 electrons, and the two across it 1.37 each on average. These counts move charge from anions to cations, so they compare only between sites with like neighbours, and to about 0.03 electron. In our tests an imbalance of under 0.2 electron followed the gradient poorly. In a few test crystals an s electron was worth about −19 mm/s of shift, and a p electron +1."]}, "run_times": {"this_property": ["r²SCAN single point with electric field gradients, 2 runs (12 atoms): 13 s (288 k-points) and 25 s (9×9×9 k-mesh) on 16 vCPUs (AMD EPYC).", "r²SCAN single point (12 atoms, 288 k-points): 19 s on 16 vCPUs (AMD EPYC).", "Together these used 15 vCPU-minutes."]}}